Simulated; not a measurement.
{"formula": "Sc3Mg2Pd4", "space_group": "P-3m1", "property": "orbital make-up of the electronic states", "method": {"name": "r²SCAN, with Löwdin's projections of the states", "program": "our DFT code", "known_error": "In our tests on 61 crystals, our DFT code and VASP agreed within 0.05 eV on a centre and 1 point on a share nine times in ten, but another choice of orbitals often changes a share by 10 to 60% of itself, and typically moves a centre by 0.1 eV, or by 0.3 for an early metal's d and 0.7 for a metal's p."}, "notes": ["Our DFT code projects the states on free atoms' orbitals, made orthogonal by Löwdin's method, and our own script averages over energy, so counts and shares are approximate.", "A shell's centre is the mean energy of the middle 80% of its filled states, over all its element's atoms, and its marks are the means around their 10% and 90% points. Its count includes its share of the bonds, so a formally empty shell has one too.", "Energies are from the Fermi level, and states are counted down to −12 eV, or −17 for Sc 3d. A shell may have gaps between its marks, so its centre is a mean and needn't be a level. Weight in a distant band can pull a mark far out, and the centre too.", "Densities of states are of both spins, and are converged to about 5%, except beside narrow peaks and in dips. Those at the Fermi level are averaged over about 0.1 eV, so beside a steep edge they take in its tail.", "The rest of the states lies in shells that aren't named, such as most elements' outer s, or in no orbital, as between the atoms. Most metals' empty p shells aren't projected on, so their neighbours' counts and shares take in part of that weight.", "The d shell of Sc is wide enough to take in part of the neighbours' states, so its weight in the filled states and at the Fermi level can be too high."], "structure": {"cell": {"a": 4.577, "c": 8.794}, "sites": [["Sc", "1a", 0, 0, 0], ["Sc", "2d", "1/3", "2/3", 0.4078], ["Mg", "2d", "1/3", "2/3", 0.789], ["Pd", "2c", 0, 0, 0.3331], ["Pd", "2d", "1/3", "2/3", 0.1007]], "relaxed_in": "r²SCAN", "starting_structure": "a calculated one from the Alexandria database"}, "values": {"filled_shells": {"Sc 3d": {"electrons_per_atom": 1.8, "centre_eV": -2.07, "lower_mark_eV": -4.4, "upper_mark_eV": -0.1}, "Pd 4d": {"electrons_per_atom": 9.4, "centre_eV": -3.49, "lower_mark_eV": -4.4, "upper_mark_eV": -2.4}}, "states_at_the_fermi_level_per_eV_per_atom": 0.78, "mean_states_per_eV_per_atom_in_ranges_from_the_fermi_level": {"−1.5 to 0 eV": 0.44, "−0.3 to 0 eV": 0.81, "0 to 0.3 eV": 0.58, "0 to 1.5 eV": 0.7}, "shares_at_the_fermi_level_percent": {"Sc 3d": 55, "Pd 4d": 11, "the rest": 33}, "states_at_the_fermi_level_per_eV_per_atom_of_its_element": {"Sc 3d": 1.29, "Pd 4d": 0.2}}, "ground_state": {"method": "r²SCAN", "program": "our DFT code", "energy_above_hull_meV_per_atom": 71, "magnetic_order": "none"}, "notes_on_the_results": {"notes": ["Within 1.5 eV of the Fermi level the density of states, per eV and atom and averaged over about 0.1 eV, is highest (0.97) at +1.30 eV. Within 1.5 eV of the Fermi level it is lowest (0.26) at −1.40 eV."]}, "run_times": {"this_property": ["Our DFT code, r²SCAN single point with density of states (9 atoms, 324 k-points, 2,312-point k-mesh for the density of states): 17 s on 16 vCPUs (AMD EPYC)."]}}